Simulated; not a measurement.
{"reaction": "Mo(NEt2)6 → Mo(NHEt)(NEt2)5 + C2H4", "what": "Loss of an alkene from NEt2 in hexakis(diethylamido)molybdenum, in the gas", "ligands": {"NEt2": "diethylamido", "NHEt": "ethylamido"}, "about": "Each species is calculated as one uncharged molecule in vacuum, in its lowest form found, whatever its form in a real solid, liquid or vapour. Molecules are chosen to fill series, and some have never been made.", "series": ["Loss of an alkene from X in MoX6, in the gas"], "method": {"program": "The DFT code, in Gaussian basis sets, with all electrons and scalar relativity (X2C).", "structures": "Shapes, conformers and spins were searched with the learned potential OrbMol-v2. The lowest few of each spin were then relaxed in PBE0-D3(BJ), which also gave the harmonic vibrations. That used x2c-TZVPPall on C and H, and the energies' basis on other atoms.", "energies": "Single points on those structures, each with a search for lower electronic states, in x2c-TZVPPall (quadruple zeta from K on) with added diffuse functions, and with no counterpoise correction. Open shells are unrestricted, and so is a singlet where that lowers it. Each species has the spin that is lowest in ωB97M-V, which is the main method. ωB97M(2) is a double hybrid.", "thermal_terms": "An ideal gas at 1 bar, of rigid rotors with PBE0-D3(BJ)'s unscaled harmonic vibrations. The entropy of modes under about 100 cm⁻¹ is damped by Grimme's formula. Only one conformer counts, so entropies and free energies of floppy molecules are rough. All the methods share these terms, and the spin–orbit shift.", "charges_and_bond_orders": "Intrinsic charges and spin populations come from the DFT code's own form of intrinsic atomic orbitals, and bond orders are Wiberg–Mayer indices in similar orbitals.", "spin_orbit_coupling": "Its shift is that of self-consistent two-component PBE0, in a triple-zeta basis with spin–orbit core potentials on heavy atoms. A light degenerate radical has its first-order lowering instead, and a free F, Cl or Br atom has its hydride's shift plus that lowering (an atom's from the DFT code's built-in PBE atom)."}, "check_against_measurements": "This kind of step is unchecked, as the check had no such case. On 16 measured enthalpies of reductive elimination (of H2, CH4, SiH4 or a halogen, mostly from groups 13 and 14), ωB97M-V is off by a mean of 11 kJ/mol (3.7%), and passes the marks that were set beforehand.", "check_of_the_search": "Of 139 random reactions that were searched again, with 2.5 times the effort and other random starts, 0 of 263 species and 2 of 32 saddles came out over 4 kJ/mol lower. The largest fall in a barrier was 41 kJ/mol (13%). The reaction enthalpies moved by a mean of 0.1 kJ/mol (0.04%). That leaves out 1 whose repeat hadn't ended.", "doubts": ["Some of these results are doubtful; see the notes after them."], "products_less_reactants": {"enthalpy_at_298_K_kJ_per_mol": {"ωB97M-V": 41.3, "PBE0-D3(BJ)": 55.8, "r²SCAN-D4": 45.9, "ωB97M(2)": 52.7}, "agreement": "The 4 values agree on its sign. They span 14 kJ/mol, or 35% of ωB97M-V's.", "its_parts_kJ_per_mol": {"ωB97M-V electronic energy": 56.0, "spin–orbit shift": 0.0, "PBE0-D3(BJ) zero-point energy": -19.4, "heating to 298 K": 4.8}, "PBE0-D3(BJ)_entropy_at_298_K_J_per_mol_K": 190, "ωB97M-V_Gibbs_energy_at_1_bar_kJ_per_mol": {"298 K": -15, "500 K": -54, "700 K": -91}, "D3(BJ)_dispersion's_part_of_PBE0's_value_kJ_per_mol": 30.0}, "barrier": {"path": "One step, in the reactant's spin, in which a hydrogen moves from the alkyl group's second carbon to the ligand's donor atom, whose bond to that group breaks. No other mechanism was searched, and one may be faster.", "search": "It's the lowest found in 48 tries with the learned potential OrbMol-v2, refined in PBE0-D3(BJ). Only the potential's own saddle, which lies close by, was followed downhill to both sides.", "check_against_measurements": "This kind of step is unchecked, as the check had no such case. A check on 9 measured activation energies (of β-hydride elimination from alkyls of B, Al and Ga, and of the decay of SiH4, Si2H6 and GeH4) missed its marks, as only 5 gave a saddle in PBE0. With ωB97M-V added for such saddles, 9 of the same cases give one, and ωB97M-V is off by a mean of 10 kJ/mol (6.3%), and most on Si2H6, whose saddle lies under its products. Its changes between like molecules are 83% off, and too few are clear for a verdict.", "from_the_separate_reactants_to_the_saddle_without_tunnelling": {"enthalpy_at_298_K_kJ_per_mol": {"ωB97M-V": 264.6, "PBE0-D3(BJ)": 260.1, "r²SCAN-D4": 248.1, "ωB97M(2)": 268.6}, "agreement": "The 4 values agree on its sign. They span 21 kJ/mol, or 8% of ωB97M-V's.", "its_parts_kJ_per_mol": {"ωB97M-V electronic energy": 281.3, "spin–orbit shift": -0.1, "PBE0-D3(BJ) zero-point energy": -15.5, "heating to 298 K": -1.1}, "PBE0-D3(BJ)_entropy_at_298_K_J_per_mol_K": -5, "ωB97M-V_Gibbs_energy_at_1_bar_kJ_per_mol": {"298 K": 266, "500 K": 265, "700 K": 263}, "D3(BJ)_dispersion's_part_of_PBE0's_value_kJ_per_mol": -4.7}, "saddle_in_PBE0-D3(BJ)": {"imaginary_wavenumber_cm⁻¹": 1869, "breaking": [{"bond": "C–H", "length_Å": 1.625, "order": 0.31}, {"bond": "N–C", "length_Å": 1.526, "order": 0.92}], "forming": [{"bond": "N–H", "length_Å": 1.173, "order": 0.56}], "moving_hydrogen's_intrinsic_charge_e": 0.26, "centre's_intrinsic_charge_e": 1.47, "atoms_Å": "Mo 0.000 0.000 0.000; C -1.827 -1.601 3.662; C -0.939 -1.722 2.430; N -1.284 -0.907 1.277; C -2.720 -0.834 1.080; C -3.353 -2.135 0.607; H -1.965 -0.564 3.974; H -1.349 -2.130 4.488; H -2.814 -2.042 3.520; H 0.083 -1.487 2.709; H -0.928 -2.782 2.139; H -2.931 -0.046 0.368; H -3.211 -0.529 2.011; H -2.983 -2.414 -0.380; H -4.438 -2.025 0.543; H -3.145 -2.958 1.293; C 3.670 -0.681 1.701; C 2.302 -1.093 2.170; N 1.470 0.082 1.666; C 1.495 1.148 2.681; C 0.765 0.874 3.979; H 4.167 -1.377 1.027; H 2.495 0.288 1.134; H 4.350 -0.328 2.475; H 1.930 -1.994 1.692; H 2.175 -1.211 3.248; H 1.085 2.047 2.222; H 2.550 1.358 2.906; H 0.862 1.745 4.632; H -0.294 0.693 3.821; H 1.178 0.020 4.516; C 3.816 1.762 -0.927; C 2.344 1.993 -0.616; N 1.416 0.968 -1.068; C 1.558 0.720 -2.492; C 1.157 1.892 -3.378; H 4.029 1.783 -1.997; H 4.149 0.817 -0.495; H 4.400 2.560 -0.463; H 2.229 2.116 0.457; H 2.055 2.958 -1.055; H 2.594 0.448 -2.721; H 0.960 -0.146 -2.750; H 0.111 2.160 -3.221; H 1.285 1.625 -4.429; H 1.769 2.775 -3.190; C 0.005 4.218 0.551; C -0.606 3.042 -0.200; N -0.759 1.810 0.562; C -1.543 2.053 1.765; C -2.909 2.697 1.555; H 0.969 3.958 0.988; H -0.641 4.587 1.349; H 0.167 5.043 -0.146; H -1.585 3.365 -0.580; H -0.013 2.817 -1.080; H -0.975 2.687 2.458; H -1.671 1.101 2.269; H -2.844 3.718 1.178; H -3.526 2.119 0.865; H -3.433 2.736 2.512; C -3.768 0.293 -2.072; C -2.373 0.859 -1.820; N -1.308 -0.100 -1.549; C -1.313 -1.148 -2.562; C -1.315 -0.685 -4.017; H -4.464 1.126 -2.193; H -3.827 -0.313 -2.975; H -4.122 -0.318 -1.243; H -2.425 1.542 -0.981; H -2.095 1.467 -2.693; H -0.436 -1.766 -2.407; H -2.184 -1.803 -2.416; H -1.237 -1.563 -4.661; H -2.224 -0.154 -4.297; H -0.472 -0.032 -4.238; C 0.779 -4.150 0.423; C 0.100 -3.055 -0.389; N 0.809 -1.784 -0.491; C 2.168 -1.990 -0.976; C 2.284 -2.703 -2.318; H 0.108 -5.009 0.484; H 0.998 -3.824 1.440; H 1.710 -4.494 -0.028; H -0.076 -3.457 -1.396; H -0.884 -2.852 0.022; H 2.734 -2.565 -0.235; H 2.660 -1.024 -1.020; H 1.942 -3.738 -2.276; H 1.722 -2.192 -3.101; H 3.333 -2.719 -2.620"}}, "rates": {"method": "Transition-state theory for this one path, with no tunnelling or recrossing. It's capped where the step or its reverse would outrun the collisions of hard spheres 5 Å across. It's the forward rate alone, in the high-pressure limit, so a small molecule at a reactor's pressure can be far slower, and a surface far faster. The rates aren't checked against measurements, and an error of 10 kJ/mol changes one 8-fold at 300 °C. The methods share their entropies, whose error can be tenfold too, and isn't in the spread.", "200 °C": {"log10_of_the_rate_per_s": {"ωB97M-V": -16.3, "PBE0-D3(BJ)": -15.8, "r²SCAN-D4": -14.5, "ωB97M(2)": -16.7}, "spread_across_methods_in_powers_of_ten": 2.3, "in_ωB97M-V": {"set_by": "the saddle", "ΔH_kJ_per_mol": 265, "log10_of_the_prefactor_of_exp(−ΔH/RT)_per_s": 12.9}}, "300 °C": {"log10_of_the_rate_per_s": {"ωB97M-V": -11.0, "PBE0-D3(BJ)": -10.6, "r²SCAN-D4": -9.5, "ωB97M(2)": -11.4}, "spread_across_methods_in_powers_of_ten": 1.9, "in_ωB97M-V": {"set_by": "the saddle", "ΔH_kJ_per_mol": 265, "log10_of_the_prefactor_of_exp(−ΔH/RT)_per_s": 13.1}}, "400 °C": {"log10_of_the_rate_per_s": {"ωB97M-V": -7.3, "PBE0-D3(BJ)": -7.0, "r²SCAN-D4": -6.0, "ωB97M(2)": -7.6}, "spread_across_methods_in_powers_of_ten": 1.6, "in_ωB97M-V": {"set_by": "the saddle", "ΔH_kJ_per_mol": 265, "log10_of_the_prefactor_of_exp(−ΔH/RT)_per_s": 13.2}}}, "species": [{"species": "Mo(NEt2)6", "name": "hexakis(diethylamido)molybdenum", "formula": "C24H60MoN6", "spin": "singlet", "starts_relaxed": {"by the learned potential": 104, "by DFT, until clearly higher": 1}, "in_PBE0-D3(BJ)": {"bonds_to_the_centre": [{"ligand": "NEt2", "count": 4, "distances_Å": {"Mo–N": 2.036}, "bond_order": 0.87, "relaxed_force_constant_N_per_m": 237, "ligand's_intrinsic_charge_e": -0.24}, {"ligand": "NEt2", "count": 2, "distances_Å": {"Mo–N": 2.051}, "bond_order": 0.84, "relaxed_force_constant_N_per_m": 221, "ligand's_intrinsic_charge_e": -0.26}], "angles_degrees": {"N–Mo–N": [89, 90, 91, 178, 179, 180]}, "centre's_charge_e": {"intrinsic": 1.5, "Bader": 2.43}, "dipole_moment_D": 0.08, "highest_filled_level_eV": -5.27, "orbital_gap_eV": 3.64, "zero_point_energy_kJ_per_mol": 2210.0, "entropy_at_298_K_J_per_mol_K": 960, "strongest_harmonic_infrared_bands_[cm⁻¹,km/mol]": [[586, 280], [888, 383], [1042, 457], [2994, 398], [3054, 483]], "atoms_Å": "Mo 0.000 0.000 0.000; C -1.939 -1.303 3.581; C -1.070 -1.670 2.383; N -1.372 -0.989 1.133; C -2.782 -1.118 0.803; C -3.327 -2.537 0.697; H -1.919 -0.232 3.787; H -1.560 -1.818 4.466; H -2.981 -1.600 3.452; H -0.031 -1.468 2.623; H -1.146 -2.757 2.243; H -2.940 -0.608 -0.140; H -3.384 -0.578 1.547; H -2.806 -3.108 -0.072; H -4.383 -2.495 0.420; H -3.259 -3.090 1.636; C 3.753 -0.276 2.046; C 2.352 -0.852 1.874; N 1.289 0.102 1.593; C 1.280 1.140 2.614; C 1.185 0.667 4.060; H 4.459 -1.098 2.180; H 4.065 0.290 1.169; H 3.841 0.375 2.918; H 2.371 -1.578 1.073; H 2.113 -1.417 2.788; H 0.451 1.804 2.411; H 2.189 1.755 2.528; H 1.120 1.540 4.714; H 0.295 0.060 4.227; H 2.054 0.088 4.377; C 3.821 1.451 -1.254; C 2.446 1.779 -0.682; N 1.332 0.986 -1.182; C 1.299 1.000 -2.635; C 1.224 2.370 -3.298; H 3.897 1.669 -2.320; H 4.085 0.402 -1.106; H 4.572 2.056 -0.743; H 2.472 1.663 0.396; H 2.258 2.845 -0.871; H 2.186 0.483 -3.027; H 0.444 0.411 -2.944; H 0.328 2.913 -2.992; H 1.177 2.241 -4.382; H 2.091 2.996 -3.082; C 0.310 4.042 0.928; C -0.455 3.094 0.010; N -0.802 1.792 0.564; C -1.809 1.955 1.604; C -3.185 2.397 1.124; H 1.270 3.622 1.224; H -0.246 4.290 1.834; H 0.499 4.978 0.398; H -1.369 3.613 -0.311; H 0.130 2.931 -0.889; H -1.464 2.682 2.352; H -1.905 1.008 2.123; H -3.176 3.389 0.668; H -3.591 1.695 0.398; H -3.869 2.438 1.974; C -3.525 0.856 -2.312; C -2.020 1.032 -2.132; N -1.287 -0.102 -1.590; C -1.591 -1.317 -2.329; C -1.461 -1.249 -3.848; H -3.951 1.793 -2.675; H -3.780 0.079 -3.032; H -4.024 0.612 -1.373; H -1.849 1.882 -1.482; H -1.602 1.308 -3.112; H -0.938 -2.102 -1.964; H -2.617 -1.642 -2.101; H -1.667 -2.237 -4.266; H -2.161 -0.549 -4.305; H -0.457 -0.964 -4.162; C 1.093 -3.930 0.806; C 0.298 -3.107 -0.203; N 0.831 -1.790 -0.528; C 2.067 -1.934 -1.285; C 1.914 -2.496 -2.693; H 0.594 -4.891 0.954; H 1.153 -3.429 1.771; H 2.109 -4.142 0.469; H 0.211 -3.705 -1.120; H -0.712 -2.977 0.170; H 2.769 -2.580 -0.740; H 2.536 -0.959 -1.345; H 1.528 -3.517 -2.702; H 1.249 -1.877 -3.291; H 2.891 -2.515 -3.183"}}, {"species": "Mo(NHEt)(NEt2)5", "name": "pentakis(diethylamido)(ethylamido)molybdenum", "formula": "C22H56MoN6", "spin": "singlet", "starts_relaxed": {"by the learned potential": 104, "by DFT, until clearly higher": 2}, "in_PBE0-D3(BJ)": {"bonds_to_the_centre": [{"ligand": "NHEt", "count": 1, "distances_Å": {"Mo–N": 2.008}, "bond_order": 0.86, "relaxed_force_constant_N_per_m": 259, "ligand's_intrinsic_charge_e": -0.28}, {"ligand": "NEt2", "count": 4, "distances_Å": {"Mo–N": 2.03}, "bond_order": 0.89, "relaxed_force_constant_N_per_m": 241, "ligand's_intrinsic_charge_e": -0.23}, {"ligand": "NEt2", "count": 1, "distances_Å": {"Mo–N": 2.045}, "bond_order": 0.84, "relaxed_force_constant_N_per_m": 222, "ligand's_intrinsic_charge_e": -0.25}], "angles_degrees": {"N–Mo–N": [85, 89, 90, 91, 92, 93, 176, 177, 178]}, "centre's_charge_e": {"intrinsic": 1.51, "Bader": 2.45}, "dipole_moment_D": 0.17, "highest_filled_level_eV": -5.21, "orbital_gap_eV": 3.61, "zero_point_energy_kJ_per_mol": 2056.4, "entropy_at_298_K_J_per_mol_K": 932, "strongest_harmonic_infrared_bands_[cm⁻¹,km/mol]": [[891, 301], [1043, 368], [2994, 281], [3051, 378], [3124, 245]], "atoms_Å": "Mo 0.000 0.000 0.000; C 3.524 0.857 2.480; C 2.635 1.232 1.307; N 1.808 0.142 0.861; H 4.186 0.028 2.214; H 4.151 1.698 2.784; H 2.927 0.544 3.339; H 3.274 1.602 0.488; H 1.994 2.073 1.581; H 2.307 -0.733 0.957; C -0.562 3.599 2.174; C -1.182 2.602 1.204; N -0.275 1.997 0.240; C 0.439 3.025 -0.503; C -0.437 4.019 -1.256; H -1.309 3.893 2.914; H 0.281 3.159 2.709; H -0.214 4.509 1.683; H -1.997 3.108 0.668; H -1.648 1.797 1.763; H 1.090 2.522 -1.207; H 1.095 3.588 0.174; H -1.039 4.642 -0.593; H -1.109 3.508 -1.947; H 0.201 4.685 -1.842; C 0.505 0.059 -4.296; C 0.171 0.782 -2.996; N 0.890 0.346 -1.809; C 2.314 0.218 -2.069; C 3.035 1.469 -2.561; H -0.195 0.378 -5.071; H 0.411 -1.024 -4.194; H 1.512 0.273 -4.655; H 0.333 1.858 -3.160; H -0.890 0.667 -2.795; H 2.479 -0.577 -2.809; H 2.788 -0.120 -1.151; H 3.032 2.257 -1.807; H 4.077 1.222 -2.777; H 2.598 1.876 -3.474; C -3.025 -0.452 3.092; C -2.059 -1.041 2.072; N -0.833 -0.300 1.831; C -0.212 0.160 3.060; C 0.341 -0.929 3.971; H -2.647 -0.507 4.114; H -3.962 -1.013 3.060; H -3.259 0.592 2.876; H -2.569 -1.140 1.119; H -1.823 -2.068 2.394; H -0.932 0.754 3.636; H 0.595 0.838 2.798; H 0.694 -0.486 4.905; H -0.415 -1.675 4.225; H 1.183 -1.441 3.504; C -0.248 -4.177 0.880; C 0.530 -2.871 0.980; N 0.407 -1.979 -0.157; C 0.795 -2.645 -1.389; C 2.189 -3.262 -1.383; H -1.308 -3.984 0.700; H 0.117 -4.830 0.085; H -0.162 -4.725 1.820; H 0.201 -2.329 1.858; H 1.591 -3.111 1.154; H 0.068 -3.432 -1.633; H 0.732 -1.914 -2.188; H 2.940 -2.525 -1.093; H 2.271 -4.115 -0.709; H 2.436 -3.613 -2.388; C -2.345 -1.782 -2.812; C -2.377 -1.523 -1.311; N -1.813 -0.248 -0.892; C -2.743 0.830 -1.195; C -3.940 0.928 -0.258; H -1.321 -1.825 -3.178; H -2.874 -1.012 -3.377; H -2.825 -2.738 -3.032; H -3.420 -1.594 -0.976; H -1.833 -2.317 -0.804; H -2.198 1.770 -1.166; H -3.120 0.721 -2.221; H -4.591 1.746 -0.576; H -4.540 0.016 -0.253; H -3.619 1.127 0.762"}}, {"species": "C2H4", "name": "ethylene", "formula": "C2H4", "smiles": "C=C", "spin": "singlet"}], "notes_on_the_results": {"doubts": ["The DFT code warned of the saddle in ωB97M-V (changed spin), so that method's value is less sure.", "The DFT code warned of the saddle in ωB97M(2) (changed spin), so that method's value is less sure.", "The DFT code warned of the saddle in r²SCAN-D4 (changed spin), so that method's value is less sure.", "By the learned potential, Mo(NEt2)6 has a rearranged form, with 1 C–H bond broken and 1 N–H bond formed and 2 Mo–N bonds broken, that is about 24 kJ/mol lower. The values are for the intact form."]}, "run_times": ["search over shapes, conformers and spins, with the learned potential OrbMol-v2, 3 runs (6 to 91 atoms): 14 to 7,143 s each on 4 vCPUs (AMD EPYC).", "PBE0-D3(BJ) relaxations and vibrations, in the DFT code, 2 runs (85 to 91 atoms): 122 s each on one H200.", "single points in four functionals, with PBE0's charges and bond orders, in the DFT code, 3 runs (85 to 91 atoms): 104 to 175 s each on one H200.", "PBE0-D3(BJ) relaxations and vibrations, in the DFT code (6 atoms): 10 s on 4 vCPUs (AMD EPYC).", "single points in four functionals, with PBE0's charges and bond orders, in the DFT code (6 atoms): 17 s on 4 vCPUs (AMD EPYC).", "PBE0 single points without and with spin–orbit coupling, in the DFT code, 3 runs (85 to 91 atoms): 93 to 1,093 s each on 32 vCPUs (AMD EPYC).", "PBE0 single points without and with spin–orbit coupling, in the DFT code (6 atoms): 3 s on 4 vCPUs (AMD EPYC).", "search for the saddle point, with the learned potential OrbMol-v2 (91 atoms): 14,408 s on 4 vCPUs (AMD EPYC).", "PBE0-D3(BJ) saddle search and vibrations, in the DFT code (91 atoms): 1,106 s on one H200."]}